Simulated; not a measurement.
{"material": "In₀.₀₆₂₅Al₀.₉₃₇₅As₀.₄₃₇₅Sb₀.₅₆₂₅/CdSe on CdSe(110)", "family": "junctions between semiconductors of different families", "design": {"substrate": "CdSe", "face": "110", "first": "In0.0625Al0.9375As0.4375Sb0.5625", "second": "CdSe"}, "junction": "In₀.₀₆₂₅Al₀.₉₃₇₅As₀.₄₃₇₅Sb₀.₅₆₂₅/CdSe on CdSe(110)", "substrate": "CdSe", "face": "110", "method": "VASP. Each layer is strained to the substrate's lattice and relaxed in r²SCAN+rVV10. Its band edges are HSE06's, plus the shift that spin–orbit coupling gives the valence edge in r²SCAN. A superlattice of the two, relaxed in r²SCAN, lines them up. An alloy's conduction edge is the centre of its lowest unfolded valley. Its valence edge comes from the centre of its cell's three top levels, split again by the standard three-band formula, with its parents' calculated splitting under this strain and the cell's own strength of spin–orbit coupling.", "check_against_measurements": {"summary": "Against 14 measured junctions between families, the barrier for holes missed by 0.38 eV on average and by up to 0.75. Ten have germanium or its tin alloy as one side, six of them from one laboratory, and all ten steps came out too large in size. Only two join a III–V to a II–VI, and both came out about 0.2 eV too small. The other two, with silicon and copper chloride, came out 0.6 eV too small, and silicon-rich layers were left out of these rules after that was seen. Ten were measured on (001), where the offset depends on the interface's make-up, and all were calculated on (110). Barriers for electrons missed by 0.34 on average, their changes were no better than predicting none, and the gaps weren't scored.", "properties": {"barrier for holes": {"bar": "missed, with values 0.38 eV off on average against a bar of 0.34, though its error in a change is 0.17 where predicting no change has 0.49", "least_change_taken_as_resolved": "0.65 eV"}}, "failed": {"barrier for electrons": "an error in a change of 0.34 eV, against a bar of 0.17 and 0.33 for predicting no change"}}, "limits": "The atoms are at rest and the interfaces abrupt. Each layer is taken as coherent and uniform, whether or not it could be grown so. This method's gaps are mostly too small, by up to about 0.3 eV in cubic III–V compounds, 0.5 in cubic II–VI ones and 0.9 in ZnO, so it can close a narrow gap that is really open. Real interfaces between families mix and dope each other, which is left out. Against the centre of the top levels in cells of 256 atoms, in r²SCAN without spin–orbit coupling, an alloy's valence edge was mostly within 0.04 eV, but up to 0.12 too low in alloys of very unlike anions, whose highest, partly localised level lay up to 0.18 above it. The small cell also mixes the valleys, so the conduction edge can lie 0.3 eV above the cell's lowest level, and is then uncertain by about 0.1.", "definition": "A barrier is the step in energy that a carrier meets in passing from the first layer into the second, as the mean of the superlattice's two interfaces. For electrons it is the second layer's conduction edge less the first's, and for holes the first layer's valence edge less the second's.", "barriers_eV": {"HSE06": {"electrons": -1.118, "holes": 1.088}, "HSE06 with spin–orbit coupling": {"electrons": -1.118, "holes": 1.066}}, "alignment_as_calculated": "of type II, with electrons in the second layer and holes in the first, whose edges lie 0.32 eV apart (within the method's error of touching)", "first_layer": {"material": "In0.0625Al0.9375As0.4375Sb0.5625", "cell": "one special quasirandom structure of 32 atoms", "unstrained_a_by_Vegards_law_A": 5.97, "mean_strain_in_plane_percent": 2.43, "strain_along_growth_axis_percent": -1.39, "mean_tensile_stress_in_plane_GPa": 3.1, "mean_bond_lengths_A": {"Al–As": 2.521, "Al–Sb": 2.68, "In–As": 2.658, "In–Sb": 2.813}, "band_gap_eV": {"HSE06": 1.534, "HSE06 with spin–orbit coupling": 1.44}, "HSE06_valleys_above_conduction_edge_eV": {"Γ": [0.0], "X": [0.08, 0.08, 0.01], "L": [0.05, 0.04, 0.36, 0.37], "Δ": [0.12, 0.12, 0.07]}, "splitting_of_top_two_valence_bands_from_its_parents_under_this_strain_eV": 0.217, "small_cells_own_highest_level_above_the_valence_edge_eV": 0.075, "structure_before_relaxing": {"cell_A": [[8.648, 0.0, 0.0], [0.0, 12.23, 0.0], [0.0, 0.0, 8.322]], "symbols": ["Al", "As", "In", "Sb", "Al", "Sb", "Al", "As", "Al", "As", "Al", "Sb", "Al", "As", "Al", "Sb", "Al", "Sb", "Al", "As", "Al", "Sb", "Al", "As", "Al", "Sb", "Al", "Sb", "Al", "Sb", "Al", "As"], "positions_A": [[0.0, 0.0, 1.04], [0.0, 1.529, 3.121], [2.162, 3.058, 3.121], [2.162, 4.586, 1.04], [0.0, 0.0, 5.201], [0.0, 1.529, 7.282], [2.162, 3.058, 7.282], [2.162, 4.586, 5.201], [0.0, 6.115, 1.04], [0.0, 7.644, 3.121], [2.162, 9.172, 3.121], [2.162, 10.701, 1.04], [0.0, 6.115, 5.201], [0.0, 7.644, 7.282], [2.162, 9.172, 7.282], [2.162, 10.701, 5.201], [4.324, 0.0, 1.04], [4.324, 1.529, 3.121], [6.486, 3.058, 3.121], [6.486, 4.586, 1.04], [4.324, 0.0, 5.201], [4.324, 1.529, 7.282], [6.486, 3.058, 7.282], [6.486, 4.586, 5.201], [4.324, 6.115, 1.04], [4.324, 7.644, 3.121], [6.486, 9.172, 3.121], [6.486, 10.701, 1.04], [4.324, 6.115, 5.201], [4.324, 7.644, 7.282], [6.486, 9.172, 7.282], [6.486, 10.701, 5.201]]}, "structure_after_relaxing": {"cell_A": [[8.648, 0.0, 0.0], [0.0, 12.23, 0.0], [0.0, 0.0, 8.325]], "symbols": ["Al", "As", "In", "Sb", "Al", "Sb", "Al", "As", "Al", "As", "Al", "Sb", "Al", "As", "Al", "Sb", "Al", "Sb", "Al", "As", "Al", "Sb", "Al", "As", "Al", "Sb", "Al", "Sb", "Al", "Sb", "Al", "As"], "positions_A": [[-0.031, 0.107, 1.133], [-0.145, 1.527, 3.164], [2.06, 3.025, 3.222], [2.131, 4.709, 0.982], [-0.128, -0.01, 5.124], [-0.029, 1.605, 7.251], [2.144, 3.149, 7.16], [2.113, 4.717, 5.26], [-0.115, 6.217, 1.037], [-0.045, 7.597, 3.157], [2.043, 9.016, 3.129], [2.093, 10.687, 1.058], [-0.021, 6.122, 5.214], [-0.052, 7.609, 7.253], [2.026, 9.041, 7.28], [2.115, 10.69, 5.189], [4.329, -0.041, 1.015], [4.446, 1.517, 3.151], [6.591, 3.154, 3.134], [6.557, 4.63, 1.063], [4.466, -0.15, 5.216], [4.359, 1.606, 7.24], [6.514, 3.242, 7.279], [6.534, 4.636, 5.187], [4.476, 6.034, 1.05], [4.355, 7.616, 3.159], [6.591, 9.127, 3.231], [6.534, 10.667, 1.039], [4.337, 5.942, 5.204], [4.363, 7.631, 7.256], [6.61, 9.143, 7.169], [6.553, 10.659, 5.196]]}}, "second_layer": {"material": "CdSe", "cell": "four atoms", "unstrained_a_by_Vegards_law_A": 6.115, "mean_strain_in_plane_percent": 0.0, "strain_along_growth_axis_percent": 0.0, "mean_tensile_stress_in_plane_GPa": -0.0, "mean_bond_lengths_A": {"Cd–Se": 2.648}, "band_gap_eV": {"HSE06": 1.504, "HSE06 with spin–orbit coupling": 1.387}, "HSE06_valleys_above_conduction_edge_eV": {"Γ": [0.0], "L": [1.85, 1.85, 1.85, 1.85], "X": [2.48, 2.48, 2.48], "Δ": [2.58, 2.58, 2.58]}, "r2SCAN_splitting_of_top_two_valence_bands_eV": 0.0, "structure_before_relaxing": {"cell_A": [[4.324, 0.0, 0.0], [0.0, 6.115, 0.0], [0.0, 0.0, 4.324]], "symbols": ["Cd", "Se", "Cd", "Se"], "positions_A": [[0.0, 0.0, 1.081], [0.0, 1.529, 3.243], [2.162, 3.058, 3.243], [2.162, 4.586, 1.081]]}, "structure_after_relaxing": {"cell_A": [[4.324, 0.0, 0.0], [0.0, 6.115, 0.0], [0.0, 0.0, 4.324]], "symbols": ["Cd", "Se", "Cd", "Se"], "positions_A": [[0.0, 0.0, 1.081], [0.0, 1.529, 3.243], [2.162, 3.058, 3.243], [2.162, 4.586, 1.081]]}}, "superlattice_before_relaxing": {"cell_A": [[8.648, 0.0, 0.0], [0.0, 12.23, 0.0], [0.0, 0.0, 33.946]], "symbols": ["Al", "As", "In", "Sb", "Al", "Sb", "Al", "As", "Al", "As", "Al", "Sb", "Al", "As", "Al", "Sb", "Al", "Sb", "Al", "As", "Al", "Sb", "Al", "As", "Al", "Sb", "Al", "Sb", "Al", "Sb", "Al", "As", "Al", "As", "In", "Sb", "Al", "Sb", "Al", "As", "Al", "As", "Al", "Sb", "Al", "As", "Al", "Sb", "Al", "Sb", "Al", "As", "Al", "Sb", "Al", "As", "Al", "Sb", "Al", "Sb", "Al", "Sb", "Al", "As", "Cd", "Se", "Cd", "Se", "Cd", "Se", "Cd", "Se", "Cd", "Se", "Cd", "Se", "Cd", "Se", "Cd", "Se", "Cd", "Se", "Cd", "Se", "Cd", "Se", "Cd", "Se", "Cd", "Se", "Cd", "Se", "Cd", "Se", "Cd", "Se", "Cd", "Se", "Cd", "Se", "Cd", "Se", "Cd", "Se", "Cd", "Se", "Cd", "Se", "Cd", "Se", "Cd", "Se", "Cd", "Se", "Cd", "Se", "Cd", "Se", "Cd", "Se", "Cd", "Se", "Cd", "Se", "Cd", "Se", "Cd", "Se"], "positions_A": [[8.617, 0.107, 1.133], [8.503, 1.527, 3.164], [2.06, 3.025, 3.222], [2.131, 4.709, 0.982], [8.52, 12.22, 5.124], [8.619, 1.605, 7.251], [2.144, 3.149, 7.16], [2.113, 4.717, 5.26], [8.533, 6.217, 1.037], [8.603, 7.597, 3.157], [2.043, 9.016, 3.129], [2.093, 10.687, 1.058], [8.627, 6.122, 5.214], [8.596, 7.609, 7.253], [2.026, 9.041, 7.28], [2.115, 10.69, 5.189], [4.329, 12.189, 1.015], [4.446, 1.517, 3.151], [6.591, 3.154, 3.134], [6.557, 4.63, 1.063], [4.466, 12.08, 5.216], [4.359, 1.606, 7.24], [6.514, 3.242, 7.279], [6.534, 4.636, 5.187], [4.476, 6.034, 1.05], [4.355, 7.616, 3.159], [6.591, 9.127, 3.231], [6.534, 10.667, 1.039], [4.337, 5.942, 5.204], [4.363, 7.631, 7.256], [6.61, 9.143, 7.169], [6.553, 10.659, 5.196], [8.617, 0.107, 9.458], [8.503, 1.527, 11.489], [2.06, 3.025, 11.547], [2.131, 4.709, 9.307], [8.52, 12.22, 13.449], [8.619, 1.605, 15.576], [2.144, 3.149, 15.485], [2.113, 4.717, 13.585], [8.533, 6.217, 9.362], [8.603, 7.597, 11.482], [2.043, 9.016, 11.454], [2.093, 10.687, 9.383], [8.627, 6.122, 13.539], [8.596, 7.609, 15.578], [2.026, 9.041, 15.605], [2.115, 10.69, 13.514], [4.329, 12.189, 9.34], [4.446, 1.517, 11.476], [6.591, 3.154, 11.46], [6.557, 4.63, 9.388], [4.466, 12.08, 13.541], [4.359, 1.606, 15.565], [6.514, 3.242, 15.604], [6.534, 4.636, 13.512], [4.476, 6.034, 9.375], [4.355, 7.616, 11.484], [6.591, 9.127, 11.556], [6.534, 10.667, 9.364], [4.337, 5.942, 13.529], [4.363, 7.631, 15.581], [6.61, 9.143, 15.494], [6.553, 10.659, 13.522], [0.0, 0.0, 17.731], [0.0, 1.529, 19.893], [2.162, 3.058, 19.893], [2.162, 4.586, 17.731], [0.0, 0.0, 22.055], [0.0, 1.529, 24.217], [2.162, 3.058, 24.217], [2.162, 4.586, 22.055], [0.0, 0.0, 26.379], [0.0, 1.529, 28.541], [2.162, 3.058, 28.541], [2.162, 4.586, 26.379], [0.0, 0.0, 30.703], [0.0, 1.529, 32.865], [2.162, 3.058, 32.865], [2.162, 4.586, 30.703], [0.0, 6.115, 17.731], [0.0, 7.644, 19.893], [2.162, 9.172, 19.893], [2.162, 10.701, 17.731], [0.0, 6.115, 22.055], [0.0, 7.644, 24.217], [2.162, 9.172, 24.217], [2.162, 10.701, 22.055], [0.0, 6.115, 26.379], [0.0, 7.644, 28.541], [2.162, 9.172, 28.541], [2.162, 10.701, 26.379], [0.0, 6.115, 30.703], [0.0, 7.644, 32.865], [2.162, 9.172, 32.865], [2.162, 10.701, 30.703], [4.324, 0.0, 17.731], [4.324, 1.529, 19.893], [6.486, 3.058, 19.893], [6.486, 4.586, 17.731], [4.324, 0.0, 22.055], [4.324, 1.529, 24.217], [6.486, 3.058, 24.217], [6.486, 4.586, 22.055], [4.324, 0.0, 26.379], [4.324, 1.529, 28.541], [6.486, 3.058, 28.541], [6.486, 4.586, 26.379], [4.324, 0.0, 30.703], [4.324, 1.529, 32.865], [6.486, 3.058, 32.865], [6.486, 4.586, 30.703], [4.324, 6.115, 17.731], [4.324, 7.644, 19.893], [6.486, 9.172, 19.893], [6.486, 10.701, 17.731], [4.324, 6.115, 22.055], [4.324, 7.644, 24.217], [6.486, 9.172, 24.217], [6.486, 10.701, 22.055], [4.324, 6.115, 26.379], [4.324, 7.644, 28.541], [6.486, 9.172, 28.541], [6.486, 10.701, 26.379], [4.324, 6.115, 30.703], [4.324, 7.644, 32.865], [6.486, 9.172, 32.865], [6.486, 10.701, 30.703]]}, "superlattice_after_relaxing": {"cell_A": [[8.648, 0.0, 0.0], [0.0, 12.23, 0.0], [0.0, 0.0, 33.946]], "symbols": ["Al", "As", "In", "Sb", "Al", "Sb", "Al", "As", "Al", "As", "Al", "Sb", "Al", "As", "Al", "Sb", "Al", "Sb", "Al", "As", "Al", "Sb", "Al", "As", "Al", "Sb", "Al", "Sb", "Al", "Sb", "Al", "As", "Al", "As", "In", "Sb", "Al", "Sb", "Al", "As", "Al", "As", "Al", "Sb", "Al", "As", "Al", "Sb", "Al", "Sb", "Al", "As", "Al", "Sb", "Al", "As", "Al", "Sb", "Al", "Sb", "Al", "Sb", "Al", "As", "Cd", "Se", "Cd", "Se", "Cd", "Se", "Cd", "Se", "Cd", "Se", "Cd", "Se", "Cd", "Se", "Cd", "Se", "Cd", "Se", "Cd", "Se", "Cd", "Se", "Cd", "Se", "Cd", "Se", "Cd", "Se", "Cd", "Se", "Cd", "Se", "Cd", "Se", "Cd", "Se", "Cd", "Se", "Cd", "Se", "Cd", "Se", "Cd", "Se", "Cd", "Se", "Cd", "Se", "Cd", "Se", "Cd", "Se", "Cd", "Se", "Cd", "Se", "Cd", "Se", "Cd", "Se", "Cd", "Se", "Cd", "Se"], "positions_A": [[8.613, 0.224, 1.104], [8.5, 1.693, 3.121], [2.063, 3.179, 3.28], [2.143, 4.819, 1.03], [8.519, 12.384, 5.093], [8.618, 1.77, 7.226], [2.147, 3.313, 7.196], [2.114, 4.887, 5.303], [8.546, 6.261, 1.147], [8.611, 7.764, 3.173], [2.045, 9.193, 3.136], [2.111, 10.876, 1.081], [8.632, 6.295, 5.234], [8.598, 7.784, 7.264], [2.026, 9.215, 7.302], [2.112, 10.853, 5.205], [4.337, 12.328, 1.002], [4.448, 1.686, 3.124], [6.582, 3.324, 3.206], [6.533, 4.789, 1.189], [4.466, 12.235, 5.19], [4.36, 1.766, 7.22], [6.512, 3.407, 7.3], [6.534, 4.812, 5.232], [4.454, 6.159, 1.014], [4.352, 7.785, 3.102], [6.591, 9.292, 3.267], [6.52, 10.833, 1.106], [4.335, 6.115, 5.177], [4.36, 7.802, 7.237], [6.608, 9.313, 7.205], [6.554, 10.82, 5.229], [8.619, 0.275, 9.437], [8.502, 1.704, 11.457], [2.062, 3.199, 11.613], [2.13, 4.869, 9.351], [8.521, 12.397, 13.408], [8.637, 1.746, 15.524], [2.15, 3.288, 15.549], [2.113, 4.895, 13.672], [8.534, 6.384, 9.356], [8.603, 7.767, 11.46], [2.045, 9.179, 11.488], [2.096, 10.855, 9.411], [8.634, 6.315, 13.514], [8.623, 7.837, 15.48], [2.052, 9.209, 15.617], [2.115, 10.877, 13.542], [4.328, 12.36, 9.33], [4.449, 1.694, 11.461], [6.591, 3.333, 11.456], [6.554, 4.803, 9.392], [4.461, 12.251, 13.518], [4.337, 1.749, 15.537], [6.5, 3.297, 15.503], [6.54, 4.812, 13.511], [4.471, 6.204, 9.36], [4.356, 7.776, 11.478], [6.588, 9.295, 11.597], [6.532, 10.837, 9.4], [4.339, 6.116, 13.539], [4.346, 7.812, 15.569], [6.592, 9.286, 15.535], [6.549, 10.835, 13.572], [0.009, -0.04, 17.621], [0.001, 1.339, 19.898], [2.159, 2.868, 19.819], [2.133, 4.493, 17.672], [-0.004, -0.17, 22.074], [-0.003, 1.349, 24.238], [2.159, 2.881, 24.169], [2.162, 4.395, 21.993], [-0.003, -0.176, 26.41], [0.001, 1.327, 28.594], [2.157, 2.865, 28.484], [2.159, 4.407, 26.338], [0.0, -0.197, 30.776], [-0.038, 1.43, 32.935], [2.156, 2.995, 32.924], [2.162, 4.383, 30.647], [-0.005, 6.175, 17.509], [-0.002, 7.451, 19.856], [2.156, 8.981, 19.88], [2.136, 10.514, 17.681], [-0.006, 5.925, 22.028], [-0.003, 7.445, 24.204], [2.157, 8.988, 24.188], [2.162, 10.529, 22.03], [-0.005, 5.943, 26.398], [-0.0, 7.444, 28.59], [2.155, 8.992, 28.519], [2.159, 10.515, 26.358], [-0.005, 5.896, 30.758], [-0.034, 7.46, 32.957], [2.156, 9.065, 32.95], [2.164, 10.501, 30.696], [4.317, -0.071, 17.612], [4.326, 1.337, 19.882], [6.491, 2.871, 19.791], [6.514, 4.502, 17.633], [4.328, -0.167, 22.063], [4.327, 1.353, 24.227], [6.489, 2.891, 24.189], [6.487, 4.381, 21.99], [4.326, -0.183, 26.39], [4.323, 1.337, 28.562], [6.49, 2.868, 28.558], [6.49, 4.392, 26.384], [4.324, -0.187, 30.734], [4.36, 1.414, 32.899], [6.494, 3.117, 33.113], [6.483, 4.371, 30.747], [4.326, 6.079, 17.697], [4.327, 7.472, 19.956], [6.493, 8.986, 19.829], [6.513, 10.54, 17.63], [4.33, 5.919, 22.094], [4.326, 7.46, 24.24], [6.49, 8.994, 24.165], [6.487, 10.521, 21.996], [4.329, 5.93, 26.403], [4.323, 7.461, 28.565], [6.492, 8.985, 28.501], [6.489, 10.511, 26.342], [4.327, 5.901, 30.705], [4.36, 7.451, 32.89], [6.492, 9.107, 32.914], [6.485, 10.514, 30.663]]}, "run_times": ["r²SCAN+rVV10 relaxation of a strained layer in VASP, 2 runs (4 to 32 atoms): 78 to 1,319 s each on 16 vCPUs (AMD EPYC, Intel Xeon).", "r²SCAN and HSE06 levels of a strained layer in VASP, 2 runs (4 to 32 atoms): 154 to 862 s each on 16 vCPUs (AMD EPYC).", "r²SCAN levels of a strained layer, without and with spin–orbit coupling, in VASP, 2 runs (4 to 32 atoms): 60 to 540 s each on 16 vCPUs (AMD EPYC).", "r²SCAN relaxation of the superlattice in VASP (128 atoms): 2,264 s on 60 vCPUs (AMD EPYC)."]}